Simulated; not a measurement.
{"formula": "Sb2AsS2", "space_group": "C2/m", "property": "surface energy and band edges", "of": {"face": "(1 0 -1)", "termination": "S, with Sb at 1.04 Å and As at 2.06 Å beneath it as cut"}, "method": {"name": "r²SCAN+rVV10 on a slab, with HSE06 for the band edges that are marked so", "program": "dft", "known_error": "In our tests on ten faces, ionisation energies were on average 0.4 eV off in HSE06 and 0.8 in r²SCAN, and up to 1.1 and 1.7 too low (MgO), and seven faces' affinities 0.3 and 0.4 eV off on average, and up to 0.9 and 1.2; the surface energy is untested."}, "notes": ["Layers, chains or molecules can stay where the learned potential left them, with forces under the limit, so the outer atoms' moves are unsure.", "The cut isn't flat, but goes round some atoms.", "The cut breaks 8.1 Sb–S (2.82 Å) bonds per nm², besides 4.0 Sb–As (3.42 Å) contacts, for the two new faces together.", "The slab is bare and stoichiometric. A learned potential (PET-OMat) chose its cut and starting positions, from which r²SCAN+rVV10 relaxed it, with its middle held. A reconstruction may have been missed.", "The values leave out spin–orbit coupling."], "caution": "The crystal's structure or ground state is in some doubt; see the notes after the results.", "values": {"surface_energy_J_per_m2": 0.53, "ionisation_energy_eV": 5.02, "electron_affinity_eV": 4.66, "ionisation_energy_hse06_eV": 5.13, "electron_affinity_hse06_eV": 4.49, "gap_at_face_eV": 0.35, "tensile_surface_stress_averaged_over_directions_N_per_m": 0.2, "outer_atoms_move_out_from_slab_middle_A": {"S": 0.0}}, "structure": {"cell": {"a": 10.886, "b": 3.95, "c": 12.747, "beta": 116.44}, "sites": [["Sb", "4i", 0.0499, 0, 0.3301], ["Sb", "4i", 0.1909, 0, 0.1011], ["As", "4i", 0.3949, 0, 0.5117], ["S", "4i", 0.2037, 0, 0.7369], ["S", "4i", 0.3996, 0, 0.0747]], "relaxed_in": "r²SCAN+rVV10", "starting_structure": "a measured one from the Crystallography Open Database", "slab": {"atoms": 50, "thickness_A": 24.8, "surface_cell": {"a": 3.95, "b": 12.55, "gamma": 90.0}}}, "ground_state": {"method": "r²SCAN+rVV10", "program": "dft", "energy_above_hull_meV_per_atom": 0, "magnetic_order": "none"}, "notes_on_the_results": {"notes": ["Another cut of this face gives 0.57 J/m².", "The remaining notes are on the crystal's structure and ground state.", "In r²SCAN+rVV10, a gap as narrow as this crystal's is often half the real one, or less."]}, "run_times": {"this_property": ["The learned potential PET-OMat, first guess at the structure, which DFT may not use (10 atoms): 16 s on 4 vCPUs (AMD EPYC).", "The learned potential PET-OMat, screening and relaxations of candidate slabs, 3 runs (at most 128 atoms): from 53 s (1 face) to 4.3 min (16 faces) on 16 vCPUs (AMD EPYC), summing to 6.6 min.", "r²SCAN+rVV10 relaxation in a fixed cell, 9 runs (cell with vacuum): from 2.5 min (30 atoms, 30 k-points, 2 steps) to 11 min (30 atoms, 12 k-points, 12 steps) on 16 vCPUs (AMD EPYC), summing to 56 min.", "r²SCAN+rVV10 single point, 16 runs: from 7 s (10 atoms, 168 k-points) to 4.7 min (50 atoms, 70 k-points, cell with vacuum) on 16 vCPUs, summing to 19 min.", "r²SCAN+rVV10 single point with band energies, 3 runs (24 k-points, cell with vacuum): from 93 s (40 atoms, bands at 26 k-points) to 6.0 min (50 atoms, bands at 21 k-points) on 16 vCPUs, summing to 13 min.", "r²SCAN+rVV10 single point with band energies, 2 runs (10 atoms, bands at 1 k-point): 18 s (100 k-points) and 19 s (108 k-points) on 4 vCPUs (AMD EPYC).", "HSE06 single point with band energies (10 atoms, 100 k-points, bands at 3 k-points): 39 min on 16 vCPUs (AMD EPYC).", "HSE06 single point, 4 runs (30 atoms, cell with vacuum): from 12 min (10 k-points) to 53 min (12 k-points) on 16 vCPUs (AMD EPYC), summing to 2.4 h.", "Together these used 74 vCPU-hours.", "These runs were for 4 cuts of its faces together."]}}